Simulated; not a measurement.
{"material": "amorphous Ga₀.₉Si₀.₁O₁.₅₅ on monolayer MoTe₂", "family": "amorphous insulators on monolayer channels", "design": {"channel": "MoTe2", "host": "Ga", "guest": "Si", "share": 0.1, "nitrogen": 0}, "what": "band alignment of amorphous Ga₀.₉Si₀.₁O₁.₅₅ and monolayer MoTe₂, as the mean of 16 stacks", "method": "A stack is periodic, with one perfect trigonal prismatic sheet of 12 formula units between the two faces of a film of the insulator. The film was melted and quenched alone by the learned potential PET-MAD, with every mass set to 25 u, and four hydrogens on each face, which extra anions balance (two H₂O in an oxide). Restraints kept it within 21 Å, the anions apart, and each hydrogen on an anion near its face. That potential, with D3's dispersion, laid the sheet on the film and set the stack's height. Then r²SCAN+rVV10 relaxed its atoms for up to about eight steps at Γ, and r²SCAN at one other k-point lined up the sheet and the film's middle by the potentials at their atoms. The insulator's edges are medians over 6 cells of the glass alone, which PET-MAD quenched and r²SCAN relaxed. They are from PBE0 with 1/ε∞ of exact exchange, in one snapshot of PET-MAD's zero-point and 300 K vibrations. The sheet is cut from the 2H crystal, as r²SCAN+rVV10 relaxes that. Its edges are the free sheet's in HSE06, each moved as spin–orbit coupling moves r²SCAN's. The code is our DFT code, but for the crystal, the spin–orbit shifts and the glass's ε∞, which are VASP's. The optical permittivity is from r²SCAN in VASP.", "check_against_measurements": {"summary": "This method failed its check, against 20 barriers for holes by photoemission on MoS₂ and WS₂ of one or more layers. A change of insulator was 1.31 eV off (root mean square), where 0.5 was allowed and predicting no change gives 1.28. The values were 1.0 eV off, and the worst, one each of TiO₂ and ZnO, 2.5 eV. Three changes of channel on silica were 0.95 eV off, against 0.57. Six conduction edges by internal photoemission were from 0.4 eV too low to 1.4 eV too high. These figures are from before hydrogen was tethered to the anions in the melt. The channel's gap, which the barrier for electrons subtracts, is unchecked, as are the density, the permittivity and the bonds.", "properties": {}}, "caveats": ["The barriers rest on the dipoles of the film's faces, which the potential and the assumed amount of hydrogen set, and the standard errors leave that out. The potential feels no long-range field, and nothing keeps a film unpolarised. So a stack's barriers are for the film's middle, between faces whose own can differ by 2 eV. An insulator that is grown on a sheet may meet it quite differently, and its screening of the sheet's gap isn't included.", "A stack has a gap if r²SCAN gives it over 0.3 eV at its one k-point. The others are averaged in, and the mean is unsound if they are the majority.", "By our own rule, a cell is partly crystallised if its cations' strongest Bragg peak is over half a perfect crystal's. Glassy ones have 0.15 to 0.4 of it, and some lie between.", "The hybrid's gaps of these glasses can miss those of real films by about 2 eV either way. Silica's is 9.9 eV against a measured 8.9 (Afanas'ev and Stesmans, 2000).", "The quick quench leaves defects in some films, such as molecules of water, or silicon with under four anions."], "percent_of_stacks_with_a_gap": 93.75, "channel_gap_ev": 1.373, "values": {"electron_barrier_ev": -0.039, "hole_barrier_ev": 3.83, "insulator_gap_ev": 5.164, "density_g_cm3": 4.501, "optical_permittivity": 3.117}, "standard_errors_of_sampling": {"electron_barrier_ev": 0.121, "hole_barrier_ev": 0.13, "insulator_gap_ev": 0.106, "density_g_cm3": 0.07, "optical_permittivity": 0.043}, "standard_deviation_between_stacks_ev": 0.441, "with_the_glass_edges_from": {"r2scan": {"electron_barrier_ev": -0.874, "hole_barrier_ev": 2.255}, "hse06": {"electron_barrier_ev": -0.516, "hole_barrier_ev": 3.065}, "dielectric_dependent_pbe0_at_rest": {"electron_barrier_ev": 0.085, "hole_barrier_ev": 3.944}}, "partly_crystallised_but_counted_with_the_rest": {"stacks": "0 of 16", "cells_of_the_glass": "0 of 6"}, "estimate_for_four_sheets": {"how": "No such stack was calculated. Four free sheets' edges are placed by the potentials at their outermost sheet's atoms, in the monolayer's line-up. They are from a 6×6 k-mesh, which can widen the gap by about 0.1 eV.", "electron_barrier_ev": -0.019, "hole_barrier_ev": 3.823, "channel_gap_ev": 1.36}, "definitions": "The barrier for holes is the channel's valence edge less the insulator's, and that for electrons is the insulator's conduction edge less the channel's. By our own rule, the glass's valence edge passes over one filled level for every 20 anions, which in oxides usually puts it 0.2 to 0.7 eV under the highest, and with nitrogen can put it further. Its conduction edge passes over up to as many empty levels that are spread over fewer than ten atoms.", "run_times": ["r²SCAN and HSE06 on the channel in our DFT code, 2 runs (3 to 12 atoms): 17 to 235 s each on 16 vCPUs (AMD EPYC, Intel Xeon).", "melt, quench and vibrations of the glass with PET-MAD, 6 runs (125 atoms): 2,671 to 3,158 s each on 4 vCPUs (AMD EPYC).", "r²SCAN relaxation of the glass in our DFT code, 6 runs (125 atoms): 157 to 601 s each on 16 vCPUs (AMD EPYC, Intel Xeon).", "levels of the glass in our DFT code, once with HSE06 and twice with dielectric-dependent PBE0, 6 runs (125 atoms): 372 to 672 s each on 16 vCPUs (AMD EPYC).", "melt and quench of the film with PET-MAD, 16 runs (183 atoms): 2,686 to 5,617 s each on 4 vCPUs (AMD EPYC).", "relaxation of the sheet on the film with PET-MAD and D3, 16 runs (219 atoms): 542 to 863 s each on 4 vCPUs (AMD EPYC).", "r²SCAN+rVV10 relaxation of the stack in our DFT code, 16 runs (219 atoms): 113 to 386 s each on 16 vCPUs (AMD EPYC, Intel Xeon)."]}